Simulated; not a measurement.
{"formula": "Ba3EuRu2O9", "space_group": "P6_3/mmc", "property": "Raman spectrum", "method": {"name": "harmonic modes at Γ, from force constants by displacements in r²SCAN", "program": "The DFT code, with our own scripts for the modes and their symmetries", "known_error": "In our tests on 8 metals, half of 23 measured Raman lines were met within 2.1%, but three were 13 to 15% off."}, "notes": ["Only a few kinds of bond are examined in naming a mode's motion, so it may also stretch others.", "The lines' areas aren't calculated.", "The magnetic order has less symmetry than the atoms, and the modes are averaged over its domains, so any splitting that it causes is left out.", "Scattering by magnons is left out.", "The k-points can move a metal's low modes far: in our tests a denser mesh raised one by half in one metal, and made a large imaginary one real in another.", "The remaining notes are on the crystal's structure and ground state.", "r²SCAN puts Eu's filled 4f levels too high, which narrows the gap of a compound of divalent Eu or closes it, and its volume can be 5% too small. It also binds trivalent Eu too weakly, by about 0.6 eV for each Eu atom beyond its usual error, in our test against measurement.", "Without a U, r²SCAN can turn an insulating oxide or halide with moments into a metal.", "r²SCAN can give a metal moments that are too large, or that the real one lacks, and can choose the wrong order."], "caution": "Some of these results are doubtful; see the notes after them.", "values": {"lines_allowed_by_symmetry": 19, "strongest_line_cm-1": null, "strongest_line_percent_of_area": null, "strongest_line_efficiency_1e-9_per_cm_per_sr": null, "total_efficiency_1e-9_per_cm_per_sr": null, "lines": [{"frequency_cm-1": 36, "symmetry": "E1g", "kinetic_energy_and_motion": "O 76%, Ru 17%; turns Ru₂O₉ groups"}, {"frequency_cm-1": 55, "symmetry": "E2g", "kinetic_energy_and_motion": "Ba 73%"}, {"frequency_cm-1": 75, "symmetry": "A1g", "kinetic_energy_and_motion": "Ba 99%"}, {"frequency_cm-1": 91, "symmetry": "E1g", "kinetic_energy_and_motion": "Ba 92%"}, {"frequency_cm-1": 97, "symmetry": "E2g", "kinetic_energy_and_motion": "Ba 99%"}, {"frequency_cm-1": 107, "symmetry": "E2g", "kinetic_energy_and_motion": "O 60%, Ba 25%"}, {"frequency_cm-1": 157, "symmetry": "E2g", "kinetic_energy_and_motion": "O 70%, Ru 28%; bends Ru₂O₉ groups"}, {"frequency_cm-1": 241, "symmetry": "A1g", "kinetic_energy_and_motion": "Ru 69%, O 31%; bends Ru₂O₉ groups"}, {"frequency_cm-1": 246, "symmetry": "E1g", "kinetic_energy_and_motion": "Ru 67%, O 33%; bends Ru₂O₉ groups"}, {"frequency_cm-1": 312, "symmetry": "E2g", "kinetic_energy_and_motion": "O 92%; bends Ru₂O₉ groups"}, {"frequency_cm-1": 313, "symmetry": "E1g", "kinetic_energy_and_motion": "O 89%; bends Ru₂O₉ groups"}, {"frequency_cm-1": 350, "symmetry": "E2g", "kinetic_energy_and_motion": "O 86%; bends Ru₂O₉ groups"}, {"frequency_cm-1": 370, "symmetry": "A1g", "kinetic_energy_and_motion": "O 82%, Ru 17%; bends Ru₂O₉ groups"}, {"frequency_cm-1": 404, "symmetry": "E1g", "kinetic_energy_and_motion": "O 100%; stretches Ru–O antisymmetrically"}, {"frequency_cm-1": 496, "symmetry": "E2g", "kinetic_energy_and_motion": "O 83%, Ru 17%; stretches Ru–O"}, {"frequency_cm-1": 569, "symmetry": "A1g", "kinetic_energy_and_motion": "O 91%; stretches Ru–O symmetrically"}, {"frequency_cm-1": 593, "symmetry": "E1g", "kinetic_energy_and_motion": "O 94%; stretches Ru–O antisymmetrically"}, {"frequency_cm-1": 606, "symmetry": "E2g", "kinetic_energy_and_motion": "O 93%; stretches Ru–O antisymmetrically"}, {"frequency_cm-1": 735, "symmetry": "A1g", "kinetic_energy_and_motion": "O 95%; stretches Ru–O symmetrically"}], "optical_modes_by_where_symmetry_allows_them": {"Raman": "5A1g + 6E1g + 8E2g", "infrared": "6A2u + 8E1u", "neither Raman nor infrared": "A1u + 2A2g + 6B1g + 2B1u + B2g + 6B2u + 7E2u"}}, "structure": {"cell": {"a": 5.938, "c": 14.748}, "sites": [["Ba", "2b", 0, 0, 0.25], ["Ba", "4f", "1/3", "2/3", 0.1025], ["Eu", "2a", 0, 0, 0], ["Ru", "4f", "1/3", "2/3", 0.6619], ["O", "6h", 0.5125, 0.025, 0.25], ["O", "12k", 0.1774, 0.3548, 0.5918]], "relaxed_in": "r²SCAN", "starting_structure": "a calculated one from the Materials Project"}, "ground_state": {"method": "r²SCAN", "program": "dft", "energy_above_hull_meV_per_atom": 0, "magnetic_order": "ferrimagnetic", "kind_of_order_is_decided_in_this_method": false}, "notes_on_the_results": {"notes": ["In r²SCAN the crystal has no gap, so any laser would be in resonance.", "The lowest frequency is too near zero to tell whether the crystal would distort, since for such a vibration a real one under 60 cm⁻¹ can't be told from an imaginary one.", "An imaginary mode, A2g at 36i cm⁻¹, isn't Raman-active, and so isn't among the lines.", "Its harmonic spectrum, by frozen waves, has a mode of 37i cm⁻¹ at Γ, so the crystal may distort at 0 K, and all of this is for the undistorted structure. r²SCAN can invent an imaginary mode in a magnetic metal: in our test it gave a stable ferromagnet (hcp Co) a large one, in two programs. In those waves only one wavevector has an imaginary mode, as in that test, so it may well be invented, and the same error may be in the other modes.", "The remaining notes are on the crystal's structure and ground state.", "Its Eu has a moment of about 6 μB, which marks it as trivalent, or nearly so. The real trivalent ion has no moment in its ground state, since its orbital moment, which is left out here, cancels its spin. r²SCAN also puts its one empty majority-spin 4f level at or just above the Fermi level, which closes any real gap or makes it far too narrow.", "The magnetic order is undecided, since the lowest states are too close to rank with confidence.", "The Ru ions lie on a symmetry axis and, by a rough count from the net moment, may have their d level partly filled, and no run started from a Jahn–Teller distortion that alternates from ion to ion. So r²SCAN could have missed a gap that needs such a distortion, or an order of the orbitals or charges.", "In its magnetic order, a distortion shifts atoms by up to 0.06 Å, which is averaged out in the structure that is given.", "The ground state leaves out spin–orbit coupling, which is strong on Ru, and can change or remove the moments, and with them the order and any gap."]}, "run_times": {"this_property": ["r²SCAN finite-difference Γ-point phonons with their ground state, with its SCF unconverged (30 atoms, 243 k-points, spin-polarised): 59 min on 16 vCPUs (AMD EPYC).", "r²SCAN finite-difference Γ-point phonons with their ground state (30 atoms, 243 k-points, spin-polarised): 8.3 h on 16 vCPUs (Intel Xeon).", "Together these used 149 vCPU-hours."]}}